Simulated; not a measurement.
{"formula": "ScPSe3S", "space_group": "P-1", "property": "point defect", "of": {"defect": "F on S's site"}, "method": {"name": "r²SCAN+rVV10 supercell at one k-point, searched from several starting structures in PBEsol, corrected for its size, and set against HSE06's band edges", "program": "VASP 6.6.1, with our DFT code for the band edges and the permittivity, and pydefect 0.10.1 for the correction", "known_error": "Twenty donors' levels were 0.15 eV from measured ones on average, but the seven deeper than 0.1 eV were 0.4 off and the worst 1.4, and localised holes were up to 0.8 eV too deep; formation energies were 0.5 eV off for Schottky and Frenkel pairs, nearly all in halides, and a like calculation of neutral oxygen vacancies was 0.8 eV off."}, "notes": ["Charges from +1 to −1 were calculated, in a supercell of 48 atoms whose images lie 10.5 Å apart. There, at one mean-value k-point, away from Γ, VASP relaxed twelve defect structures with PBEsol, and then, with r²SCAN+rVV10, the best at each charge that the defect held. A relaxation stops, often at its first step in the second functional, once it is predicted to gain under 4 meV more in the first or 8 meV in the second, and that gain is counted. One that runs out of steps may have up to 50 meV left. The size correction (after Kumagai and Oba) uses a static permittivity of 5.7 to 13.4 by axis.", "F₂ is taken as no richer than at 1000 K and 1 bar, and all else is at 0 K.", "The remaining notes are on the crystal's structure and ground state.", "The gap in r²SCAN+rVV10 is typically 20 to 30% too narrow, by our tests."], "caution": "Some of these results are doubtful; see the notes after them.", "structure": {"cell": {"a": 6.499, "b": 6.728, "c": 6.955, "alpha": 84.63, "beta": 89.45, "gamma": 78.54}, "sites": [["Sc", "2i", 0.2114, 0.1869, 0.0653], ["P", "2i", 0.3133, 0.7764, 0.8094], ["Se", "2i", 0.0642, 0.0531, 0.7401], ["Se", "2i", 0.119, 0.5439, 0.787], ["Se", "2i", 0.4127, 0.2636, 0.374], ["S", "2i", 0.4138, 0.7886, 0.0874]], "relaxed_in": "r²SCAN+rVV10", "starting_structure": "a calculated one from the Open Quantum Materials Database"}, "values": {"host_band_gap_eV": 2.0, "stable_charges": [1, 0, -1], "transition_levels": [{"charges": "+1/0", "above_valence_band_eV": null, "below_conduction_band_eV": null}, {"charges": "0/-1", "above_valence_band_eV": 1.04, "below_conduction_band_eV": 0.96, "kind": "hole localised at the defect"}], "formation_energy_with_fermi_level_at_valence_band_top_eV": {"+1": 0.72, "0": 1.4, "-1": 2.44}, "formation_energy_with_fermi_level_in_mid_gap_eV": 1.4, "growth_for_these_energies": {"favours_the_defect": "most", "chemical_potentials_from_elements_at_0_K_eV": {"F": -4.05, "S": -0.37}, "in_equilibrium_with": ["solid ScPSe₄ (structure by analogy)", "solid P₂Se₇ (structure by analogy)", "solid P₂Se₃ (structure by analogy)", "solid Sc₂S₃ from the Materials Project", "solid ScF₃ from the Materials Project"]}, "unpaired_electrons": {"+1": 0, "0": 1, "-1": 0}}, "ground_state": {"method": "r²SCAN+rVV10", "program": "our DFT code", "energy_above_hull_meV_per_atom": 5, "magnetic_order": "none"}, "notes_on_the_results": {"notes": ["Aligned by the mean electrostatic potential, HSE06's valence-band top lies 0.27 eV below r²SCAN+rVV10's, and its conduction-band bottom 0.31 eV above r²SCAN+rVV10's, whose gap is 1.42 eV with the supercell's settings. Unless it is said below, a deep level stays put while those edges move, so its depth changes by that edge's shift.", "The level (+1/0) isn't settled, since if the localised hole comes out too deep, it comes out too near the valence band. The crossing (+1/−1) doesn't depend on that, and lies 0.86 eV above the valence-band top. At the level (0/−1) the hole is localised on and around one P (one with 3 Se neighbours). Its energy is taken from the orbital that it empties, in the distorted cell with that orbital filled, since r²SCAN would spread it out, and moves with the valence-band top from r²SCAN to HSE06. In our tests holes that spread this far over their neighbours came out 0.2 to 0.3 eV too deep in a cell of the usual size.", "At a charge of +1, it has 2 Sc at 2.09 to 2.12 Å, where S had 1 P at 2.06 Å and 2 Sc at 2.68 to 2.73 Å (of which 1 P is now 2.92 Å away), and lies 0.8 Å off the site, and one P atom has moved 0.7 Å away from the defect's site. At a charge of −1, it has 2 Sc at 2.08 Å, where S had 1 P at 2.06 Å and 2 Sc at 2.68 to 2.73 Å (of which 1 P is now 3.57 Å away), and lies 0.7 Å off the site, and one P atom has moved 1.4 Å away from the defect's site. At a charge of 0 the defect has the localised hole. 26% of its orbital is on one P, with 36% in all on three Se and 7% on one Sc nearby. The P's 3 bonds to Se, of 2.23 to 2.31 Å, shorten by between 0.06 and 0.08 Å. The P moves 0.31 Å relative to those neighbours.", "These energies put the crystal 5 meV per atom above its competing phases of other formulas, which is within the functional's error, so it is taken as level with them, which narrows the chemical potentials' range or fixes them.", "The following capture's numbers are only for information, and aren't settled, since the carrier is loosely trapped, and in GaN such a one's emission came out 0.8 eV too low. At a charge of 0 the defect can capture an electron from the conduction-band bottom, which frees 0.96 eV. The atoms then move, by 3.3 amu^½ Å in mass-weighted distance, and give 0.43 eV to phonons, so the emission peaks at 0.53 eV. Of that relaxation, 0.07 eV is the correction for the cell's size, mostly for the ions' polarisation beyond it. The motion and its forces are only those within the cell. By the forces that set off that motion, the phonons' mean energy is 30 meV, and so the Huang–Rhys factor is 14. That makes the band 0.27 eV wide at half its height in the cold, and 0.37 eV at 300 K. The two states' parabolas cross 0.16 eV up, which is the classical barrier to capture without light. Any error in HSE06's gap passes into these energies.", "By this method a hole also traps itself in the perfect crystal, by 0.16 eV, so no more than the rest of its depth binds it to the defect.", "These numbers aren't settled, and are only for information. Counted from the valence-band top, the runs put the level (+1/0) at 0.68 eV.", "The charge 0 is stable by only 0.18 eV, which is within this method's error, so it may not be stable at all. Only the nearest neighbours are listed, so longer bonds may be left out."]}, "run_times": {"this_property": ["Our DFT code, r²SCAN single point (12 atoms, 36 k-points): 13 s on 4 vCPUs (AMD EPYC).", "Our DFT code, r²SCAN single point (12 atoms, 144 k-points): 13 s on 16 vCPUs (AMD EPYC).", "Our DFT code, r²SCAN single point with band energies (12 atoms, 36 k-points, bands at 101 k-points): 11 s on 16 vCPUs (AMD EPYC).", "Our DFT code, r²SCAN single point with band energies (12 atoms, 36 k-points, bands at 22 k-points): 18 s on 4 vCPUs (AMD EPYC).", "Our DFT code, HSE06 single point with band energies (12 atoms, 60 k-points, bands at 2 k-points): 2.8 min on 32 vCPUs (Intel Xeon).", "Our DFT code, r²SCAN single point with band energies (12 atoms, 72 k-points, bands at 4 k-points): 15 s on 4 vCPUs (AMD EPYC).", "Our DFT code, r²SCAN DFPT Γ-point phonons, permittivity and Born charges with their ground state (12 atoms, 60 k-points, further k-points of its own for the field's response): 69 s on 16 vCPUs (AMD EPYC).", "pydefect, finite-size charge corrections, 17 runs: 2 to 4 s each on 4 vCPUs (AMD EPYC), summing to 44 s.", "Its runs, timed or not, include those on the perfect crystal, and any on an element, but not those behind its hull of competing phases."]}}